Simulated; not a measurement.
{"formula": "Ca2SiO4", "space_group": "Pnma", "property": "elastic stiffness", "method": {"name": "r²SCAN, from the stresses under strains of about 1% with the atoms relaxed, at 0 K", "program": "dft", "known_error": "In our tests of r²SCAN on semiconductors and insulators without moments, the bulk modulus was typically 6% from the measured one (167 crystals), and the shear modulus 4%, mostly too high (57)."}, "notes": ["The constants are the independent ones, in Voigt's notation, with x along a and y in the plane of a and b.", "The first three moduli are a polycrystal's, as Hill's means of Reuss's and Voigt's bounds, and they give the sound speeds and the Debye temperature. The hydrostatic bulk modulus is a single crystal's, in the limit of zero pressure. The minimum conductivity is Cahill's estimate of what vibrations alone would carry in the same solid fully disordered, at high temperature, and isn't the crystal's.", "An elastically stable crystal can still have unstable vibrations.", "The remaining notes are on the crystal's structure and ground state.", "The gap in r²SCAN is typically 20 to 30% too narrow, by our tests."], "structure": {"cell": {"a": 11.208, "b": 6.747, "c": 5.075}, "sites": [["Ca", "4a", 0, 0, 0], ["Ca", "4c", 0.2193, 0.25, 0.4904], ["Si", "4c", 0.4036, 0.25, 0.9272], ["O", "4c", 0.0391, 0.25, 0.7027], ["O", "4c", 0.4073, 0.25, 0.2475], ["O", "8d", 0.1623, 0.5555, 0.297]], "relaxed_in": "r²SCAN", "starting_structure": "a measured one from the Crystallography Open Database"}, "values": {"bulk_modulus_GPa": 98.7, "shear_modulus_GPa": 52.9, "young_modulus_GPa": 135, "poisson_ratio": 0.27, "elastically_stable": true, "elastic_constants_GPa": {"C11": 130, "C12": 68.6, "C13": 68.2, "C22": 162, "C23": 71.5, "C33": 192, "C44": 66.3, "C55": 62.8, "C66": 49.8}, "density_g_per_cm3": 2.98, "hydrostatic_bulk_modulus_GPa": 97.4, "bulk_modulus_bounds_GPa": [97.4, 100], "shear_modulus_bounds_GPa": [51.7, 54.1], "universal_anisotropy_index": 0.26, "bulk_over_shear_modulus": 1.87, "young_moduli_along_x_y_z_GPa": [91.8, 118, 146], "linear_compressibilities_along_x_y_z_per_TPa": [4.84, 3.09, 2.34], "longitudinal_sound_speed_km_per_s": 7.53, "transverse_sound_speed_km_per_s": 4.21, "mean_sound_speed_km_per_s": 4.69, "debye_temperature_K": 583, "minimum_lattice_thermal_conductivity_W_per_m_K": 1.6}, "measured": ["Measured on Ca2SiO4 (phase not stated): Young's modulus 140 GPa.", "Measured on Ca2SiO4 (P21/c): bulk modulus 103 GPa (powder).", "Measured: density 3.127 g/cm³ (α'H, high-temperature polymorph).", "Measured: density 2.97 g/cm³ (γ (olivine structure), 293 K).", "Measured: density 2.99 g/cm³ (calcio-olivine, typical value for natural mineral)."], "ground_state": {"method": "r²SCAN", "program": "dft", "energy_above_hull_meV_per_atom": 0, "magnetic_order": "none"}, "run_times": {"this_property": ["r²SCAN relaxation in a fixed cell for the elastic constants, 7 runs (28 atoms, 48 k-points): from 20 s (5 steps) to 56 s (6 steps) on 16 vCPUs (AMD EPYC), summing to 3.6 min."]}}